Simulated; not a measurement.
{"subject": "Segregation of Mg to the coincidence interface of Mo(110) with Si-terminated 3C-SiC(111)", "series": ["Guests at the coincidence interface of Mo(110) with Si-terminated 3C-SiC(111), in which the guest changes", "Mg at the interfaces of Mo (bcc), in which the other material or the faces that meet changes"], "method": "Plane-wave PAW r²SCAN, at a cutoff of 450 eV, with no spin–orbit coupling, zero-point energy or entropy. The periodic cell has 150 sites and one guest for every 0.84 nm² of the interface, 8.2 Å from its images. Its size is fixed, and its second interface, whose atoms are held, is 13.0 Å away across the Mo. The learned potential PET-MAD proposed forms at the interface from 26 starts. r²SCAN relaxed 7 of those forms, mostly the likeliest to be lowest. The perfect crystal, in a cell of 128 sites, was searched likewise. The starts had the guest both on sites and in holes, and an atom that it replaces goes to the perfect crystal. A guest beside a vacancy wasn't tried, and a large one may lie lower there. Nor was it tried on the sites of the SiC or inside that, where it may lie lower. Relaxations ran to 0.015 eV/Å, looser than the program's default, on 5 k-points with a Gaussian smearing of 0.25 eV. Each energy is a single point on 30 k-points, at a smearing of 0.15 eV, with a search for lower electronic states, extrapolated to no smearing. In those the program solves a few k-points and interpolates to the rest, which isn't its default, and the search's trials take a coarser mesh. The other cells' meshes are about as dense. The other methods are such single points on r²SCAN's lowest structures, scaled to their own volume of Mo: PBEsol (390 eV, lengths × 0.9932) and RPBE (390 eV, lengths × 1.008). Neighbours are an element's atoms up to 1.25 times as far as its nearest. A segregation energy is a form's energy less that of the guest's lowest form in the perfect crystal, so a negative one means that the interface binds it. Whether the guest would dissolve or precipitate isn't tested.", "known_errors": "In our tests on 6 cases at interfaces, twice the area moved the lowest segregation energy by 0.04 eV on average (8% of the mean size, and at most 0.11 eV), and the change in the work of separation by 0.07 eV on average (8% of the mean size, and at most 0.18 eV). Harder searches on other potentials found a form over 0.05 eV lower, in the bulk or at the interface, in none of 20 random cases, and on the faces in 4 of 20. None of those tests had a compound wire or SiO2. ", "lab_check": "Too few measurements could be compared to pass or fail our segregation energies at interfaces. Against the only one, a loosely measured enthalpy at Al's interface with Al₂O₃, r²SCAN bound the guest too weakly, by 57% of the measured size.", "clean_interface": {"method": "r²SCAN", "surface_cells_of_wire_and_partner": [6, 5], "angle_between_their_shortest_lattice_vectors_deg": 19.5, "wire_strain_percent": 0, "partner_principal_strains_percent": [2.3, 0.2], "wire_thickness_A": 13.0, "partner_thickness_A": 10.2, "wire_atoms_in_a_full_layer": 12, "wire_atoms_added_at_the_interface": -2, "wires_outer_layers": [{"atoms": 10, "spacing_from_the_partners_first_layer_A": 1.9}], "pairs_across_the_interface": {"Mo-C": {"shortest_A": 2.52, "within_2.76_A": {"pairs_per_nm2": 11.9, "mean_A": 2.53}}, "Mo-Si": {"shortest_A": 2.52, "within_3.18_A": {"pairs_per_nm2": 35.6, "mean_A": 2.62}}}, "work_of_separation_J_m2": 4.15, "parted_face": "The faces keep the interface's own arrangement or number of atoms, so they aren't both perfect.", "work_of_adhesion_against_a_perfect_face_J_m2": 3.71, "work_of_parting_one_layer_within_the_wire_J_m2": 5.89, "found_by": "learned potentials' searches over translations and the number of the wire's atoms, with the lowest forms relaxed in r²SCAN. The orientation and termination were chosen, and the interface was kept sharp."}, "in_the_perfect_crystal": [{"form": "in place of Mo", "r²SCAN": {"site_without_the_guest": {"neighbours": "14 Mo at a mean 2.91 Å", "Voronoi_volume_A3": 15.6}, "guest_to_neighbours_A": {"Mo": [2.78, 2.78, 2.78, 2.78, 2.78, 2.78, 2.78, 2.78, 3.12, 3.12, 3.12, 3.12, 3.12, 3.12]}, "guest_Voronoi_volume_A3": 16.1, "largest_move_of_the_host_A": 0.05, "guest_Bader_charge_e": 1.56}}], "at_the_interface": [{"form": "in place of Mo, 0.9 Å from the plane", "such_places_per_nm2": 2.37, "r²SCAN": {"site_without_the_guest": {"neighbours": "5 Mo at a mean 2.85 Å, 3 Si at a mean 2.63 Å and 1 C at a mean 2.53 Å", "Voronoi_volume_A3": 16.7}, "guest_to_neighbours_A": {"C": [2.52], "Mo": [2.58, 2.94, 3.05, 3.1, 3.17], "Si": [2.62, 2.63, 2.73]}, "guest_Voronoi_volume_A3": 18.0, "largest_move_of_the_host_A": 0.24, "guest_Bader_charge_e": 1.58, "segregation_energy_eV": -0.69}}, {"form": "in place of Mo, 0.9 Å from the plane (the roomiest site)", "such_places_per_nm2": 2.37, "r²SCAN": {"site_without_the_guest": {"neighbours": "1 C at a mean 2.52 Å, 3 Si at a mean 2.62 Å and 8 Mo at a mean 3.00 Å", "Voronoi_volume_A3": 16.7}, "guest_to_neighbours_A": {"C": [2.53], "Si": [2.63, 2.67, 2.67], "Mo": [2.7, 2.7, 3.03, 3.05, 3.19, 3.22, 3.29, 3.29, 3.34]}, "guest_Voronoi_volume_A3": 17.6, "largest_move_of_the_host_A": 0.11, "guest_Bader_charge_e": 1.58, "segregation_energy_eV": -0.63}}, {"form": "in place of Mo, 1.0 Å from the plane", "such_places_per_nm2": 2.37, "r²SCAN": {"site_without_the_guest": {"neighbours": "6 Mo at a mean 2.93 Å, 1 C at a mean 2.54 Å and 3 Si at a mean 2.63 Å", "Voronoi_volume_A3": 16.4}, "guest_to_neighbours_A": {"Mo": [2.59, 2.97, 2.98, 2.99, 3.04, 3.11, 3.17, 3.19, 3.21], "Si": [2.59, 2.71, 2.79], "C": [2.62]}, "guest_Voronoi_volume_A3": 17.2, "largest_move_of_the_host_A": 0.13, "guest_Bader_charge_e": 1.58, "segregation_energy_eV": -0.53}}, {"form": "in place of Mo, 0.9 Å from the plane", "such_places_per_nm2": 2.37, "r²SCAN": {"site_without_the_guest": {"neighbours": "1 C at a mean 2.52 Å, 3 Si at a mean 2.63 Å and 8 Mo at a mean 2.99 Å", "Voronoi_volume_A3": 16.7}, "guest_to_neighbours_A": {"C": [2.62], "Si": [2.63, 2.7, 2.8], "Mo": [2.67, 2.88, 2.96, 2.99, 2.99, 3.1, 3.24, 3.26, 3.27, 3.27]}, "guest_Voronoi_volume_A3": 17.4, "largest_move_of_the_host_A": 0.13, "guest_Bader_charge_e": 1.58, "segregation_energy_eV": -0.52}}, {"form": "in place of Mo, 0.9 Å from the plane", "such_places_per_nm2": 2.37, "r²SCAN": {"site_without_the_guest": {"neighbours": "3 Mo at a mean 2.71 Å, 1 C at a mean 2.53 Å and 3 Si at a mean 2.62 Å", "Voronoi_volume_A3": 16.5}, "guest_to_neighbours_A": {"C": [2.54], "Mo": [2.58, 2.93, 2.96, 3.03, 3.13, 3.18, 3.2], "Si": [2.61, 2.65, 2.72]}, "guest_Voronoi_volume_A3": 17.5, "largest_move_of_the_host_A": 0.19, "guest_Bader_charge_e": 1.58, "segregation_energy_eV": -0.46}}, {"form": "in place of Mo, 3.2 Å from the plane (the tightest site)", "such_places_per_nm2": 2.37, "r²SCAN": {"site_without_the_guest": {"neighbours": "13 Mo at a mean 2.90 Å", "Voronoi_volume_A3": 15.9}, "guest_to_neighbours_A": {"Mo": [2.69, 2.71, 2.73, 2.74, 2.8, 2.81, 2.84, 2.94, 3.01, 3.09, 3.12, 3.22, 3.25]}, "guest_Voronoi_volume_A3": 16.5, "largest_move_of_the_host_A": 0.1, "guest_Bader_charge_e": 1.55, "segregation_energy_eV": 0.23}}], "lowest_form": {"segregation_energy_eV": {"r²SCAN": -0.69, "PBEsol": -0.58, "RPBE": -0.6}, "agreement": "The methods agree on the sign. In r²SCAN, PBEsol and RPBE the interface binds the guest. They span 0.11 eV, or 16% of the largest."}, "cohesion": {"method": "The cell is parted between its two materials by 13 Å of vacuum, with a dipole correction, and relaxed. The change in the work of separation is the guest's energy on the faces less that in its lowest form at the interface (Rice and Wang's measure), so a positive one strengthens it and a negative one embrittles it. This is ideal brittle parting, with no plasticity, and it matters only as far as the guest gathers there. r²SCAN relaxed 6 of the potential's forms on the faces. Some places that would also draw an added Mo atom out of the perfect crystal aren't counted for an added guest. The two materials stay joined at the cell's second interface.", "lab_check": "This sort missed its lab check, of the sign of a guest's effect on adhesion. With the guest in the lowest form that counted on either face, r²SCAN (in some cases r²SCAN+rVV10) had the right sign in 12 of 13 cases where it lowers a measured adhesion, and in 6 of 11 where it raises one (3 of 11 before we found values on oxides' faces unsound, and stopped counting them). With the guest kept on the wire's face those were 9 of 13 and 9 of 11. Most of the measurements are loose, and a bare face can be far more reactive than a real one.", "doubts": ["Some of these results are doubtful; see the notes after them."], "with_the_guest_on_the_face_of_the_wire": {"form": "in place of Mo, 0.4 Å beyond the outermost plane of the face of Mo", "r²SCAN": {"site_without_the_guest": {"neighbours": "8 Mo at a mean 2.81 Å"}, "guest_off_that_site_A": 0.47, "guest_to_neighbours_A": {"Mo": [2.85, 2.85, 2.95, 2.97, 2.98, 3.13, 3.17, 3.18, 3.42]}, "largest_move_of_the_host_A": 0.19, "guest_Bader_charge_e": 1.39, "change_in_work_function_eV": -0.05, "segregation_energy_eV": -1.56}, "change_in_work_of_separation_eV_per_guest": {"r²SCAN": -0.87, "PBEsol": -1.05, "RPBE": -0.86}, "at_this_coverage": {"r²SCAN": {"J_m2": -0.17, "percent_of_the_clean_work": -4.0}}, "agreement": "The methods agree on the sign. In r²SCAN, PBEsol and RPBE it lowers the work of this parting, which isn't the easiest. They span 0.19 eV, or 18% of the largest."}, "with_the_guest_on_the_face_of_the_other_material": {"form": "added, 2.0 Å beyond the outermost plane of the face of SiC", "r²SCAN": {"guest_to_neighbours_A": {"Si": [2.6, 2.6, 2.6], "C": [2.7]}, "largest_move_of_the_host_A": 0.33, "guest_Bader_charge_e": 1.3, "change_in_work_function_eV": -0.88, "segregation_energy_eV": -1.74}, "change_in_work_of_separation_eV_per_guest": {"r²SCAN": -1.04, "PBEsol": -1.68, "RPBE": -1.39}, "at_this_coverage": {"r²SCAN": {"J_m2": -0.2, "percent_of_the_clean_work": -4.8}}, "agreement": "The methods agree on the sign. In r²SCAN, PBEsol and RPBE it lowers the work of separation of the interface. They span 0.64 eV, or 38% of the largest."}, "notes_on_the_results": {"doubts": ["In r²SCAN, PBEsol and RPBE, on the faces, the cell without the guest is magnetic, and the guest can change its moments."]}}, "structure": {"about": "The lowest form at the interface, relaxed in r²SCAN, in Å, from the guest outwards. The interface is normal to z.", "cell": [[-2.729, 7.718, 0.0], [-10.914, 0.0, 0.0], [0.109, -0.55, 23.147]], "atoms": "Mg 0.00 0.00 0.00; C -0.07 0.12 2.52; Mo -0.54 0.51 -2.47; Si -1.01 -1.46 1.93; Si 1.77 0.13 1.94; Si -0.98 1.68 1.92; Mo 2.61 -1.35 0.04; Mo -0.19 -3.04 0.02; Mo 0.51 -2.10 -2.22; Mo 2.20 0.43 -2.24; Mo -2.73 1.72 0.02; Mo 2.77 1.70 0.02; Mo -2.97 -1.46 0.04; Mo -0.07 3.35 0.03; Mo -2.21 -2.17 -2.19; Si 1.73 -2.94 1.91; C -0.07 -2.98 2.54; Mo 1.37 3.00 -2.17; Mo -3.27 0.44 -2.17; C 2.68 -1.42 2.55; Mo -1.40 3.01 -2.19; C 2.68 1.67 2.53; C -2.80 -1.44 2.57; C -0.07 3.22 2.53; Si 1.73 3.19 1.91; C -2.78 1.67 2.54; Si -3.67 0.12 1.95; Si -0.04 0.11 4.42; Mo 3.22 -2.21 -2.21; Mo -1.41 -0.81 -4.48; Mo 1.36 -0.85 -4.49; Mo 0.41 1.75 -4.49; Si 4.49 -1.42 1.90; Si -3.74 -2.98 1.94; Si 4.50 1.64 1.91; Mo -5.25 0.01 0.02; Si -3.73 3.19 1.93; C 0.88 -1.44 5.03; Si -0.04 -2.98 4.43; C -1.85 0.11 5.03; Mo -2.35 1.77 -4.48; C 0.88 1.65 5.03; Si 2.70 -1.43 4.43; Mo 4.88 0.50 -2.25; Si -2.77 -1.44 4.45; Si 2.69 1.66 4.43; Si -0.04 3.20 4.42; Si -2.77 1.65 4.44; Mo 4.05 3.05 -2.20; Mo -4.10 3.02 -2.18; Mo -0.48 -3.40 -4.46; Mo 3.12 1.76 -4.46; Mo 2.24 -3.41 -4.46; C -5.50 0.11 2.55; Mo 5.29 -3.02 0.00; Mo 4.05 -0.82 -4.48; Mo -4.12 -0.82 -4.46; C -1.85 -2.99 5.03; C 3.61 0.12 5.03; C -1.85 3.20 5.04; Mo -5.54 3.23 0.03; Mo -3.22 -3.40 -4.46; C 5.38 -2.98 2.54; Mo 5.94 -2.06 -2.21; Mo -0.50 0.46 -6.68; C -5.52 3.19 2.55; C 3.61 -2.98 5.03; Mo -5.04 1.76 -4.46; C -4.58 -1.44 5.04; C 3.60 3.20 5.04; Mo 0.41 -2.10 -6.67; C -4.58 1.65 5.04; Si -5.49 0.11 4.44; Mo 2.22 0.47 -6.69; Si 0.89 -1.44 6.93; Si -1.83 0.11 6.93; Si 0.89 1.65 6.94; Mo -2.31 -2.12 -6.69; Mo -3.24 0.47 -6.69; Mo 1.33 3.04 -6.69; Mo -1.40 3.04 -6.70; Mo 4.98 -3.40 -4.47; Si 5.41 -2.98 4.43; C -0.92 -1.44 7.50; Mo 3.15 -2.11 -6.70; C 1.83 0.11 7.53; Si -5.50 3.19 4.44; Si -1.83 -2.99 6.93; C -0.93 1.66 7.56; Si 3.63 0.11 6.93; Si -1.84 3.20 6.95; Mo 4.95 0.47 -6.66; C 1.83 -2.99 7.55; C -3.63 0.11 7.53; Si 3.62 -2.99 6.93; Mo 4.05 3.04 -6.69; C 1.80 3.18 7.56; Si -4.57 -1.45 6.94; Mo -4.14 3.04 -6.69; Si 3.62 3.20 6.95; Si -4.57 1.65 6.95; C 4.53 -1.44 7.50; C -3.63 -2.99 7.55; C 4.53 1.66 7.56; C -3.65 3.18 7.56; Mo 1.33 -0.81 -8.89; Mo -1.43 -0.83 -8.90; Mo 0.43 1.77 -8.93; Mo 5.87 -2.09 -6.67; Mo -2.31 1.76 -8.90; Si -0.90 -1.44 9.40; Mo -0.52 -3.40 -8.94; Si 1.80 0.09 9.42; Mo 3.15 1.76 -8.90; Si -0.89 1.62 9.48; Mo 2.21 -3.38 -8.91; Mo 4.03 -0.82 -8.90; Mo -4.13 -0.81 -8.89; C 0.01 0.07 9.94; Mo -3.25 -3.37 -8.90; Si 1.82 -2.97 9.47; Si -3.66 0.09 9.42; Si 1.84 3.20 9.47; C 0.01 -2.97 9.96; Mo -5.03 1.77 -8.93; C -2.69 -1.43 10.05; C 2.76 -1.43 10.05; Si 4.56 -1.44 9.40; Si -3.64 -2.97 9.47; Si -3.62 3.20 9.47; Si 4.57 1.62 9.48; C 0.03 3.19 10.16; C 2.72 1.64 10.18; C -2.74 1.64 10.18; Mo 4.93 -3.40 -8.94; Mo -0.45 0.49 -11.07; Mo 0.32 -2.10 -11.07; C -5.44 0.07 9.94; Mo 2.32 0.49 -11.14; Mo 1.30 3.04 -11.07; Mo -3.14 0.49 -11.14; Mo -1.40 3.05 -11.12; Mo -2.43 -2.09 -11.17; C 5.47 -2.97 9.96; Mo 3.03 -2.09 -11.17; C -5.43 3.19 10.16; Mo 5.01 0.49 -11.07; Mo -4.16 3.04 -11.07; Mo 4.06 3.05 -11.12; Mo 5.78 -2.10 -11.07"}, "run_times": ["relaxations with the learned potential PET-MAD, which propose the guest's sites, 3 runs (128 to 150 atoms): 124 to 225 s each on 16 vCPUs (AMD EPYC).", "r²SCAN relaxation, 13 runs (128 to 150 atoms): 177 to 1,458 s each on 8 vCPUs (AMD EPYC, AMD EPYC 9755, Intel Xeon).", "r²SCAN single point, with a search for lower electronic states, in the DFT code, 8 runs (128 to 150 atoms): 340 to 894 s each on 16 vCPUs (AMD EPYC, Intel Xeon).", "r²SCAN single point, with a search for lower electronic states, in the DFT code, 3 runs (128 to 150 atoms): 39 to 84 s each on one H100.", "PBEsol stresses of the perfect crystal, for its lattice, in the DFT code (1 atoms): 5 s on 16 vCPUs (AMD EPYC).", "PBEsol single point, with a search for lower electronic states, in the DFT code, 2 runs (128 to 150 atoms): 340 to 353 s each on 16 vCPUs (AMD EPYC 9755, Intel Xeon).", "PBEsol single point, with a search for lower electronic states, in the DFT code, 3 runs (128 to 150 atoms): 18 to 75 s each on one H200.", "RPBE stresses of the perfect crystal, for its lattice, in the DFT code (1 atoms): 4 s on 16 vCPUs (AMD EPYC).", "RPBE single point, with a search for lower electronic states, in the DFT code, 2 runs (128 to 150 atoms): 310 to 341 s each on 16 vCPUs (AMD EPYC 9755, Intel Xeon 6975P-C).", "RPBE single point, with a search for lower electronic states, in the DFT code, 3 runs (128 to 150 atoms): 19 to 63 s each on one H200.", "r²SCAN relaxation, 2 runs (150 atoms): 17 to 28 s each on one H200.", "r²SCAN relaxation, 7 runs (150 to 151 atoms): 539 to 2,215 s each on 16 vCPUs (AMD EPYC, Intel Xeon, Intel Xeon 6975P-C).", "r²SCAN single point, with a search for lower electronic states, in the DFT code, 2 runs (150 atoms): 82 to 99 s each on one H200.", "r²SCAN single point, with a search for lower electronic states, in the DFT code, 3 runs (150 to 151 atoms): 616 to 985 s each on 32 vCPUs (AMD EPYC).", "r²SCAN relaxation, 2 runs (150 atoms): 17 to 22 s each on one H100.", "PBEsol single point, with a search for lower electronic states, in the DFT code, 3 runs (150 to 151 atoms): 60 to 63 s each on one H100.", "RPBE single point, with a search for lower electronic states, in the DFT code, 3 runs (150 to 151 atoms): 53 to 74 s each on one H100."]}